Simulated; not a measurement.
{"title": "A matched pair for the selective deposition of Mo: Mo(cht)(CO)₃, with no inhibitor, on Mo(110) and on HfO₂", "precursor": "Mo(cht)(CO)₃ [tricarbonyl(cycloheptatriene)molybdenum]", "co-reactant": "H₂ [hydrogen]", "series": ["Selective deposition: each precursor, with no inhibitor, on two surfaces. The first is bare Mo(110), and the second is amorphous HfO₂ with 6.7 OH per nm²", "Selective deposition: Mo(cht)(CO)₃ [tricarbonyl(cycloheptatriene)molybdenum], with no inhibitor, on two surfaces. The first is bare Mo(110), and the second is each member in turn"], "method": "Plane-wave PAW DFT, on periodic slabs. Learned potentials quenched any glass and proposed the poses and paths, and r²SCAN+rVV10 refined the lowest, so it gives the structures, bond lengths and charges. The other functionals' energies are single points on those structures, with hybrids only where the slab has a gap. A lower pose or path may exist, and only a few sorts of first reaction were searched.", "known_errors": "Such calculations failed our test of whether they predict a measured selectivity. A kinetic rule, which we fixed beforehand, turned their energies into a call of growth on one surface, on the other, or with no selectivity. It was right for 22 of 50 published cases (44%), where always saying “no selectivity” is right for 25. Of the 25 selective cases it got 6 and had 3 backwards, and it called 9 of the other 25 selective. Where all the functionals agreed it was right for 19 of 38. On 24 further cases it got 11, as does that same guess. This tests the slabs, the energies and that rule together, and says nothing of any one energy's accuracy. The simpler comparisons of rates that are given here weren't tested themselves, and neither they nor the methods' agreement should be read as a forecast of whether or where a film grows. Each surface is one small, ideal patch, which is taken to stay as it is. A rate is that of the most reactive site that was found, however scarce, so a face with few such sites can seem as reactive as one with many. Steps, grain boundaries, dirt, later reactions, the precursor's decomposition in the gas and the growth of nuclei are left out, so a ratio of first steps' rates isn't a film's selectivity. This method's transition states missed our check against measurements: r²SCAN+rVV10 put 18 of 19, mostly of small molecules on silicon and metals, lower against the gas than experiments do, and was off by 0.38 eV on average (76% of their mean size, or 3.7 decades in a rate at 250 °C), and rev-vdW-DF2 by 0.30 eV (59%). A second check judged r²SCAN+rVV10's mean errors by pass marks that we fixed beforehand. Its measurements are mostly of small molecules, and its desorptions mostly of weakly bound ones, near 200 K. The 55 free-energy barriers to desorption from metals were 22% off, mostly too high, which passes, but is no better than guessing one value for all (rev-vdW-DF2 was 30% off, mostly too low, and misses). Without Au and Ag r²SCAN+rVV10's error is 32%, which would miss. The 31 on bare oxides and graphite were 18% off, which passes (rev-vdW-DF2 was 29% off, and misses). The 20 prefactors of desorption were 1.5 decades off, mostly too high, which only just passes, but is no better than guessing one value for all. The 16 free-energy barriers to a first reaction on metals were 26% off, mostly too low, which misses (rev-vdW-DF2 was 26% off, mostly too low, and misses). The 14 free-energy barriers to a layer's decomposition on metals were 51% off, mostly too high, which misses, and is no better than guessing one value for all (rev-vdW-DF2 was 50% off, and misses). The worst was four times too high, in a perfect layer that left its fragments no free site, and 3 more layers gave no value. The 10 chances that a precursor reacts at a collision were 4.2 decades off, too high in 8, which misses, and is no better than guessing one value for all (rev-vdW-DF2 was 4.0 decades off, too high in 8, and misses). About half of those references are our estimates from the dose that saturates a face, whereas the calculation is for its best site. The 12 chances that H₂ or CH₄ reacts at a collision with a metal were 1.6 decades off, too high in 12, which passes (rev-vdW-DF2 was 1.0 decades off, too high in 10, and passes). The 43 full layers' densities were 27% off, which misses. On metals the outcome was right for 42 of 43 molecules that react on heating, and 18 of 27 that leave whole, which misses. Another 5 of its slowest cases hadn't ended. No rate was checked for a precursor of Mo, Ru or Hf, on a native oxide, or for any precursor on a layer.", "definitions": "Energies are electronic ones, in eV, with no zero-point term. A binding energy, a top and a reaction energy count from the surface and the molecule apart, and are negative where they lie lower. A reaction's top is its highest saddle, or what stands in for one, and its products may lie higher still. Its barrier is that top above the whole molecule's bound state, as it's given. No barrier was searched between that state and the gas or a path's start, so the desorption barrier is taken as the binding's size. A reaction's values are those of the site where its path was followed, and its product may lie lower at another. A table of the fastest reaction's rates takes each method's own fastest at each temperature. A star marks what is bound to the surface, and ·H a molecule or ligand that has taken up a hydrogen.", "rates": {"about": "Rates are by transition-state theory, from each named method's energies on r²SCAN+rVV10's structures, with a value for each temperature. The spread is the range of the methods' logarithms. rev-vdW-DF2 and optB88-vdW are close kin, so their agreement shows little. Gases are ideal, with their translation, rigid rotation, symmetry number and spin. Calculated vibrations are r²SCAN+rVV10's harmonic ones, of the whole molecule and of the surface's light atoms that it engages. A small imaginary one counts as real, and any under 50 cm⁻¹ is raised to that. Estimated vibrations come from a rule of ours, which turns a gas's rigid motions into soft vibrations and is fitted to calculated ones, so their prefactors are only typical ones. On 919 calculated states, most of them outside that fit, it misses the free energy's thermal part by 12% on average (about 13-fold in a rate at 280 °C), and by far more with bulky ligands, so it's shifted to match a like calculated state where there is one. Where H₂ meets a precursor's fragment, the estimate for a top or an added product is instead the median of the like calculated ones, which misses those by 7% on average. Every site is taken to cover 0.2 nm², to match the calculated one, to ignore its neighbours and to trap each molecule that strikes it while it's empty. Desorption follows from that by detailed balance. “At once” marks a constant over kT/h, about 10¹³ s⁻¹, where this theory fails and no spread is given. A reaction's rate is how fast an unreacted site is converted for good, if that were its only reaction. A product can fall back until its by-product leaves, or until a further step uses it up, which is assumed to take a second. Only the time that a site spends unreacted is counted, so a rate can exceed that step's. An H atom that splits off an arriving molecule on a metal is assumed not to return. The rate includes the wait for a molecule, so it can't exceed the collisions, and methods that all reach that limit may still differ on the barrier. Tunnelling, other conformers and a weakly bound molecule's free gliding are left out, so the spread isn't the whole error. These are single steps on an ideal face, and not rates of growth.", "celsius": [150, 250, 350], "pressures_Pa": {"precursor": 10, "co-reactant": 100}}, "surfaces": {"Mo(110)": {"is": "bare Mo(110)", "work_function_eV": {"r²SCAN+rVV10": 4.74}}, "HfO₂": {"is": "amorphous HfO₂ with 6.7 OH per nm²", "note": "This is one patch of 1.2 nm² of one glass, whose sites differ from each other and from other patches'.", "slab's_band_edges_from_the_vacuum_eV": {"r²SCAN+rVV10": {"highest_filled": -5.69, "lowest_empty": -1.4}, "HSE06-D3(BJ)": {"highest_filled": -6.39, "lowest_empty": -1.07}}}}, "precursor_on_the_clean_surfaces": {"Mo(110)": {"cell": "1.12 nm², 64 atoms before the gas, 3×3 k-points and 540 eV", "doubts": ["Some of these results are doubtful; see the notes after them."], "whole_molecule": {"held_by": "4 bonds between its Mo and the face's Mo, 10 bonds between its C and the face's Mo and 4 bonds between its O and the face's Mo", "shortest_distances_Å": {"its Mo to the face's Mo": 2.72, "its C to the face's Mo": 2.2, "its O to the face's Mo": 2.12}, "its_most_stretched_bond": "Mo–C, by 48%", "bader_charge_of_the_bound_molecule_e": -2.9, "binding_energy_eV": {"r²SCAN+rVV10": -5.95, "rev-vdW-DF2": -5.33, "optB88-vdW": -4.95, "spread": "1.00 eV (17%)"}, "vibrations": "calculated", "desorption": {"log10_prefactor_per_second_at_250_C": 20.7, "log10_rate_constant_per_second": {"r²SCAN+rVV10": [-52.1, -38.1, -28.7], "rev-vdW-DF2": [-44.7, -32.1, -23.7], "optB88-vdW": [-40.2, -28.5, -20.6], "spread": [11.9, 9.6, 8.1]}}}, "fastest_reaction_by_r²SCAN+rVV10_at_250_C": {"equation": "Mo(cht)(CO)₃ → Mo(cht)(CO)₂* + CO*", "doubts": ["Some of these results are doubtful; see the notes after them."], "sort": "scission of its Mo–CO bond", "lengths_at_its_top_Å": {"Mo–C, parting": 2.58}, "bader_charge_of_the_gas's_atoms_at_its_end_e": -3.26, "barrier_eV": {"r²SCAN+rVV10": 0.34, "rev-vdW-DF2": 0.39, "optB88-vdW": 0.3, "spread": "0.09 eV (26%)"}, "reaction_energy_eV": {"r²SCAN+rVV10": -6.26, "rev-vdW-DF2": -5.57, "optB88-vdW": -5.29, "spread": "0.97 eV (15%)"}, "vibrations": "calculated", "log10_prefactor_per_second_at_250_C": 12.4, "notes_on_the_results": {"doubts": ["By r²SCAN+rVV10 at 250 °C its product mostly falls back, so its rate rests on the assumed further step, and would be higher if that is quicker, as when its parts move apart on the metal or one of them desorbs.", "One of its bonds parts where no saddle was located, so its saddle is that of another stage.", "Its reaction energy is that of a lower form of the product, to which no way was calculated."]}}, "notes_on_the_results": {"doubts": ["The bound molecule has a bond far longer than in the gas (Mo–C, by 48%), so it's only loosely called whole. Its binding, and the barriers that count from it, are those of a molecule that has already opened or partly come apart."]}}}, "co_reactant_on_the_clean_surface": {"Mo(110)": {"cell": "1.12 nm², 64 atoms before the gas, 3×3 k-points and 510 eV", "whole_molecule": {"held_by": "2 bonds between its H and the face's Mo", "shortest_distances_Å": {"its H to the face's Mo": 1.88}, "its_most_stretched_bond": "H–H, by 17%", "bader_charge_of_the_bound_molecule_e": -0.17, "binding_energy_eV": {"r²SCAN+rVV10": -0.5, "rev-vdW-DF2": -0.4, "optB88-vdW": -0.35, "spread": "0.15 eV (30%)"}, "vibrations": "calculated", "desorption": {"log10_prefactor_per_second_at_250_C": 14.5, "log10_rate_constant_per_second": {"r²SCAN+rVV10": [9.2, 10.2, 10.9], "rev-vdW-DF2": [10.3, 11.1, 11.7], "optB88-vdW": [10.9, 11.6, 12.1], "spread": [1.7, 1.4, 1.2]}}}, "fastest_reaction_by_r²SCAN+rVV10_at_250_C": {"equation": "H₂ → H* + H*", "sort": "scission of its H–H bond", "lengths_at_its_top_Å": {"H–H, parting": 1.06}, "bader_charge_of_the_gas's_atoms_at_its_end_e": -0.98, "barrier_eV": {"r²SCAN+rVV10": 0.05, "rev-vdW-DF2": 0.07, "optB88-vdW": 0.08, "spread": "0.03 eV"}, "top_eV": {"r²SCAN+rVV10": -0.45, "rev-vdW-DF2": -0.34, "optB88-vdW": -0.27, "spread": "0.18 eV (40%)"}, "reaction_energy_eV": {"r²SCAN+rVV10": -1.62, "rev-vdW-DF2": -1.41, "optB88-vdW": -1.33, "spread": "0.29 eV (18%)"}, "vibrations": "calculated"}, "log10_rate_of_the_fastest_reaction_per_site_per_second": {"r²SCAN+rVV10": [6.3, 6.2, 6.2], "rev-vdW-DF2": [6.3, 6.2, 6.1], "optB88-vdW": [6.2, 6.2, 6.1], "spread": [0.1, 0.0, 0.1]}}}, "co_reactant_on_what_the_precursor_leaves_at_250_C": {"HfO₂": {"the_fragment": "It's the product of Mo(cht)(CO)₃ → Mo(cht)(CO)₂* + CO. The fragment is taken as given. By r²SCAN+rVV10 at 250 °C and 10 Pa it forms at 10^-6.9 s⁻¹ for each site. That first reaction has doubts of its own. An atom that is called the face's may be the fragment's.", "cell": "1.19 nm², 125 atoms before the gas, 1×1 k-points and 540 eV", "doubts": ["Some of these results are doubtful; see the notes after them."], "whole_molecule": {"held_by": "no bond or hydrogen bond, going by distances", "shortest_distances_Å": {"its H to the face's H": 2.24}, "bader_charge_of_the_bound_molecule_e": 0.0, "binding_energy_eV": {"r²SCAN+rVV10": -0.11, "rev-vdW-DF2": -0.1, "optB88-vdW": -0.13, "HSE06-D3(BJ)": -0.13, "ωB97M-V": -0.12, "spread": "0.03 eV (27%)"}, "vibrations": "calculated", "desorption": {"log10_rate_constant_per_second": {"r²SCAN+rVV10": ["at once", "at once", "at once"], "rev-vdW-DF2": ["at once", "at once", "at once"], "optB88-vdW": [12.9, 13.0, 13.0], "HSE06-D3(BJ)": [12.9, 13.0, 13.0], "ωB97M-V": ["at once", "at once", 13.1]}}}, "fastest_reaction_by_r²SCAN+rVV10_at_250_C": {"equation": "Mo(cht)(CO)₂* + H₂ → Mo(cht)(CO)₂(H₂), which leaves the face", "doubts": ["Some of these results are doubtful; see the notes after them."], "sort": "displacement of the whole fragment from the face", "lengths_at_its_top_Å": {"Mo–O, parting": 2.76, "Mo–H, forming": 2.14}, "barrier_eV": {"r²SCAN+rVV10": 0.8, "rev-vdW-DF2": 0.75, "optB88-vdW": 0.76, "HSE06-D3(BJ)": 0.75, "ωB97M-V": 0.75, "spread": "0.05 eV (6%)"}, "reaction_energy_with_the_by_product_in_the_gas_eV": {"r²SCAN+rVV10": 1.26, "rev-vdW-DF2": 0.91, "optB88-vdW": 1.23, "HSE06-D3(BJ)": 1.36, "ωB97M-V": 1.19, "spread": "0.45 eV (36%)"}, "vibrations": "calculated", "log10_prefactor_per_second_at_250_C": 11.7, "notes_on_the_results": {"doubts": ["A stretch of its way has no located saddle, and a higher one may lie there.", "Bonds changed as its surface was relaxed, so that may differ from its description."]}}, "log10_rate_of_the_fastest_reaction_per_site_per_second": {"r²SCAN+rVV10": [-5.1, -3.1, -1.9], "rev-vdW-DF2": [-4.2, -2.6, -1.5], "optB88-vdW": [-4.5, -2.5, -1.3], "HSE06-D3(BJ)": [-5.9, -3.0, -1.4], "ωB97M-V": [-4.3, -2.5, -1.3], "spread": [1.7, 0.6, 0.6]}, "other_reactions": [{"equation": "Mo(cht)(CO)₂* + H₂ → MoH(cht)(CO)₂* + H*, with that H on an atom that held the fragment, with further changes of bonds", "doubts": ["Some of these results are doubtful; see the notes after them."], "notes_on_the_results": {"doubts": ["At 250 °C its product mostly falls back.", "Bonds changed as its surface was relaxed, so that may differ from its description.", "At its path's end the fragment's metal has lost its last bond to the face, which the equation doesn't show.", "Its saddle is very loose, or another motion's.", "Bonds other than its own changed too, and the energies include that."]}}, {"equation": "Mo(cht)(CO)₂* + H₂ → MoH(CO)₂(cht·H)*", "doubts": ["Some of these results are doubtful; see the notes after them."], "notes_on_the_results": {"doubts": ["At 250 °C its product mostly falls back.", "Bonds changed as its surface was relaxed, so that may differ from its description.", "Its saddle is very loose, or another motion's.", "A path with a saddle 0.40 eV lower was passed over, for its poorer product or its other stages.", "Its reaction energy is that of a lower form of the product, to which no way was calculated."]}}, {"equation": "Mo(cht)(CO)₂* + H₂ → Mo(cht)(CO)(H₂)* + CO, with further changes of bonds", "doubts": ["Where a top has no imaginary vibration, its softest one is taken as the reaction's.", "Some of these results are doubtful; see the notes after them."], "r²SCAN+rVV10": {"reaction_energy_with_the_by_product_in_the_gas_eV": 1.54}, "notes_on_the_results": {"doubts": ["A stretch of its way has no located saddle, and a higher one may lie there.", "Bonds changed as its surface was relaxed, so that may differ from its description.", "Its top has no imaginary vibration among the atoms that were moved, so it's very flat, or needs more of the face to move.", "Bonds other than its own changed too, and the energies include that.", "A path with a saddle 1.87 eV lower was passed over, for its poorer product or its other stages."]}}], "notes_on_the_results": {"doubts": ["D3's coefficients for Mo switch near these structures, by a step of about 0.14 eV for each such atom, so HSE06-D3(BJ)'s values are less sure."]}}}, "comparison": {"about": "These are calculated steps on ideal slabs, and no forecast of whether or where a film grows, even where the methods agree. A rule that we built on such steps called 22 of 50 published cases of selective deposition rightly (44%), where always saying “no selectivity” gets 25. What follows comes from the same states as the rates above. The precursor's uptake is how often an empty site gains it for at least a second. Where the bound molecule stays that long, every collision is assumed to count, less any that a calculated saddle before that state turns back. Otherwise it's the collisions times the chance of its likeliest reaction that leaves its central atom there. It has a range where a product can fall back or carry that atom off, or where the whole molecule, if it ignored its neighbours, would fill most sites but leaves within a second, as the further step that uses that state up takes a second or no time. Where r²SCAN+rVV10 has a by-product leave within that second, its calculated exit is the further step, and gives no range.", "log10_of_the_precursor's_uptake_on_Mo(110)_over_that_on_HfO₂": {"r²SCAN+rVV10": ["11.1 to 12.2", 11.1, 10.3], "rev-vdW-DF2": [15.7, "13.5 to 15.3", "12.4 to 13.9"], "optB88-vdW": [12.1, 11.6, 10.7], "spread": [4.6, 4.2, 3.6]}, "at_250_C": "By r²SCAN+rVV10, on Mo(110) the precursor binds by 5.9 eV and stays, and is assumed to be taken up at every collision, which is an upper limit, as any barrier on its way in is left out. On Mo(110) its bound state already has a bond far longer than in the gas, and so is partly reacted. On HfO₂ the precursor is taken up by reacting (Mo(cht)(CO)₃ → Mo(cht)(CO)₂* + CO), at about 10^-7 s⁻¹. On HfO₂ that reaction may have an easier way than the one that is given, so the rate may be too low. Its calculated uptake is at least tenfold faster on Mo(110) by all 3 methods."}, "run_times": {"about": "Measured hours of all the calculations that this pair draws on, most of which other records share. A card is a GPU.", "programs": ["dft", "dft", "PET-MAD-S 1.6.0", "simple-dftd3 1.7"], "r²SCAN+rVV10": {"core_hours": 1261.59}, "rev-vdW-DF2": {"core_hours": 41.76}, "optB88-vdW": {"core_hours": 46.94}, "HSE06-D3(BJ)": {"core_hours": 156.98, "card_hours": 0.01}, "ωB97M-V": {"core_hours": 861.11, "card_hours": 0.02}, "searches, and other runs": {"core_hours": 329.04, "card_hours": 0.27}}}